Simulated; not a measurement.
{"formula": "Rb2ZnH4", "space_group": "Pnma", "property": "electronic permittivity and Born charges", "method": {"name": "HSE06 perturbation theory, with the ions held, on the structure from r²SCAN", "program": "dft", "known_error": "In our tests of HSE06 on 19 crystals without moments, the electronic permittivity was typically 2% from the measured one, and at worst 35% too low."}, "notes": ["The indices and the reflectance, at normal incidence, hold well below the gap and above the vibrations, and the polarisability is by Clausius and Mossotti's relation. A single permittivity is a mean over directions, and the single index and the reflectance follow from the mean electronic permittivity. The principal indices are listed lowest first, and the birefringence is their spread.", "Tensors have x along a and y in the plane of a and b, and a Born tensor is that of the atom at its site's listed position, with a row for each direction of the field. An element's sites are numbered in the structure's order.", "The structure's stability wasn't tested in HSE06.", "The remaining notes are on the crystal's structure and ground state.", "The gap in r²SCAN is typically 20 to 30% too narrow, by our tests."], "values": {"electronic_permittivity": 2.87, "refractive_index": 1.69, "principal_refractive_indices": [1.69, 1.694, 1.694], "birefringence": 0.004, "reflectance_below_the_gap": 0.066, "electronic_polarisability_Å3_per_formula_unit": 11.8, "electronic_permittivity_tensor": [[2.87, 0, 0], [0, 2.87, 0], [0, 0, 2.86]], "born_charges_e": [{"site": "Rb1", "mean": 1.12, "tensor": [[1.07, 0, 0.01], [0, 1.16, 0], [0.01, 0, 1.12]]}, {"site": "Rb2", "mean": 1.13, "tensor": [[1.17, 0, 0], [0, 1.1, 0], [0.02, 0, 1.13]]}, {"site": "Zn", "mean": 0.85, "tensor": [[0.89, 0, 0.02], [0, 0.85, 0], [0.02, 0, 0.83]]}, {"site": "H1", "mean": -0.78, "tensor": [[-0.66, 0, -0.13], [0, -0.63, 0], [-0.12, 0, -1.04]]}, {"site": "H2", "mean": -0.77, "tensor": [[-1.08, 0, 0], [0, -0.61, 0], [-0.01, 0, -0.63]]}, {"site": "H3", "mean": -0.78, "tensor": [[-0.7, -0.12, 0.07], [-0.14, -0.93, 0.17], [0.05, 0.16, -0.7]]}]}, "structure": {"cell": {"a": 8.142, "b": 5.997, "c": 10.55}, "sites": [["Rb", "4c", 0.0172, 0.25, 0.185], ["Rb", "4c", 0.3407, 0.25, 0.9045], ["Zn", "4c", 0.2578, 0.25, 0.5825], ["H", "4c", 0.1949, 0.25, 0.4337], ["H", "4c", 0.459, 0.25, 0.5937], ["H", "8d", 0.1835, 0.0261, 0.652]], "relaxed_in": "r²SCAN", "starting_structure": "a calculated one from the Materials Project"}, "ground_state": {"method": "r²SCAN", "program": "dft", "energy_above_hull_meV_per_atom": 0, "magnetic_order": "none"}, "run_times": {"this_property": ["HSE06 single point (28 atoms, 8 k-points): 20 s on 16 vCPUs (AMD EPYC).", "HSE06 DFPT permittivity and Born charges with their ground state (28 atoms, 8 k-points, further k-points of its own for the field's response): 53 s on 32 vCPUs (AMD EPYC).", "Together these used 34 vCPU-minutes."]}}